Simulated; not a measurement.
{"material": "amorphous Ge₅₂Zr₂₅La₂₃ oxide", "family": "optical oxide films and glasses", "design": {"base": "Ge", "second": "La", "second_percent": 23, "third": "Zr", "third_percent": 25, "fourth": null, "fourth_percent": 0}, "nominal_atomic_percent": {"Ge": 18.02, "La": 7.97, "O": 65.34, "Zr": 8.67}, "method": "The learned potential PET-MAD-S 1.6 cooled 6 melts of about 100 atoms (starting temperature 3500 to 4200 K) at 77 to 93 K/ps, with its pressure corrected to DFT's, to 45% of their starting temperature, and then to 300 K in a few ps. r²SCAN+rVV10 then relaxed each glass's atoms and volume at 0 K. Springs kept the hot anions from pairing. So fast a quench leaves more disorder than a real glass has, and the composition may really crystallise or unmix. VASP then calculated the cells in r²SCAN+rVV10 at one k-point, without spin. A cell counts as relaxed if no force is over 0.15 eV/Å. A learned potential proposes how the ions follow a strain or a field, and directions in which it slides are pinned. That can leave one cell's modulus a fifth too high. The moduli are Voigt's averages, an upper bound. Neighbours are counted within 1.32 times the cation's usual distance to its three nearest anions, and their means are over the cations. The mean bond length averages each kind of bond's median. The formation energy is from the elements' crystals and molecules, whose runs had their own cutoff and k-meshes, with no correction. The electrons' responses are plain r²SCAN's. The spectrum is of independent electrons on a finer mesh, with the empty bands raised by HSE06's shift. Tauc's line is fitted where α is 30,000 to 200,000 per cm, and no gap is given where it ends well below the cells' lowest transitions. The index is at 633 nm, from ε∞ in a finite field, with that spectrum's dispersion.", "check_against_measurements": {"summary": "Against measurements on dense films and bulk glasses of oxides and oxynitrides, this method's mean error, and its root-mean-square error in a change, were: density 1% low and 5% (45 cases); Young's modulus 18% low and 21% (29 cases); index 1% high and 3% (34 cases); dielectric constant κ 3% low and 37% (76 cases); Tauc gap 13% low and 23% (31 cases, and 1 with no value). Over amorphous materials of all sorts, they were 1% high and 2% for 50 bond lengths, and 1% high and 13% for 53 coordination numbers. No formation energy or thermal conductivity was compared.", "properties": {"density": {"bar": "met", "least_change_taken_as_resolved": "12%"}, "Young's modulus": {"bar": "missed, with an error in a change of 21% (23% among films), against a bar of 11% and 64% for predicting no change", "least_change_taken_as_resolved": "26%"}, "refractive index": {"bar": "missed, with an error in a change of 4.1% among films, against a bar of 3.5% and 19% for predicting no change", "least_change_taken_as_resolved": "7%"}, "dielectric constant κ": {"bar": "missed, with an error in a change of 37% (45% among films), against a bar of 15% and 90% for predicting no change", "least_change_taken_as_resolved": "57%"}, "Tauc gap": {"bar": "missed, with an error in a change of 23%, against a bar of 9% and 39% for predicting no change", "least_change_taken_as_resolved": "26%"}, "mean bond length": {"bar": "missed, with an error in a change of 2.7% among films, against a bar of 2% and 22% for predicting no change", "least_change_taken_as_resolved": "4%"}, "mean coordination number": {"bar": "missed, with an error in a change of 13% (15% among films), against a bar of 10% and 69% for predicting no change", "least_change_taken_as_resolved": "17%"}}}, "density_g_per_cm3": {"mean": 4.969, "standard_error": 0.096, "cells": 6}, "youngs_modulus_gpa": {"mean": 77.953, "standard_error": 5.763, "cells": 6}, "refractive_index": {"mean": 1.921, "standard_error": 0.015, "cells": 4}, "static_dielectric_constant": {"mean": 14.795, "standard_error": 0.864, "cells": 4}, "tauc_gap_ev": {"mean": 5.138, "standard_error": 0.063, "cells": 4}, "mean_coordination": {"mean": 5.49, "standard_error": 0.083, "cells": 6}, "mean_bond_length_angstrom": {"mean": 2.102, "standard_error": 0.006, "cells": 6}, "formation_energy_ev_per_atom": {"mean": -2.674, "standard_error": 0.013, "cells": 6}, "reuss_lower_bound_on_youngs_modulus_gpa": 69.468, "neighbours": {"Ge": {"O": {"number": 4.287, "median_distance_angstrom": 1.772}}, "La": {"O": {"number": 7.375, "median_distance_angstrom": 2.517}}, "O": {"Ge": {"number": 1.181, "median_distance_angstrom": 1.772}, "La": {"number": 0.903, "median_distance_angstrom": 2.517}, "Zr": {"number": 0.829, "median_distance_angstrom": 2.12}}, "Zr": {"O": {"number": 6.25, "median_distance_angstrom": 2.12}}}, "spectrum": {"note": "Near and below the gap it includes the defect states that so fast a quench leaves.", "photon_energy_ev": [4.1, 4.6, 5.1, 5.6, 6.1, 6.6, 7.1, 7.6, 8.1], "epsilon_2": [0.0, 0.0, 0.04, 0.223, 0.664, 1.588, 2.782, 3.574, 3.824]}, "notes_on_the_results": {"remarks": ["HSE06's highest filled and lowest empty levels at Γ, which may be a defect's, lie 4.91, 4.86, 4.82, 4.62 eV apart in the cells. It puts the six levels on each side of the gap 1.21 eV further apart, on average, than r²SCAN does.", "Tauc's line is fitted to the cells' mean r²SCAN spectrum of independent electrons, raised by that much, where α is 30,000 to 200,000 cm⁻¹. α first reaches 10,000 cm⁻¹ at 5.30 eV and 100,000 cm⁻¹ at 6.20 eV.", "The cells' own indices are 1.908, 1.950, 1.885, 1.939, and those cells' mean density is 5.063 g/cm³."]}, "run_times": ["melt and quench on the learned potential PET-MAD-S 1.6 (with VASP's single points, to correct its pressure), 6 runs (98 to 101 atoms): 8,271 to 15,157 s each on 4 vCPUs (AMD EPYC).", "r²SCAN+rVV10 relaxation in VASP, 6 runs (98 to 101 atoms): 642 to 3,474 s each on 16 vCPUs (AMD EPYC, Intel Xeon).", "r²SCAN response to a field in VASP, 4 runs (98 to 101 atoms): 3,065 to 4,583 s each on 16 vCPUs (AMD EPYC, Intel Xeon).", "r²SCAN+rVV10 force constants in VASP, 4 runs (98 to 101 atoms): 1,588 to 3,359 s each on 16 vCPUs (AMD EPYC, Intel Xeon).", "r²SCAN+rVV10 elastic constants in VASP, 6 runs (98 to 101 atoms): 2,602 to 4,430 s each on 16 vCPUs (AMD EPYC, Intel Xeon).", "HSE06 levels in VASP, 4 runs (98 to 101 atoms): 509 to 661 s each on 16 vCPUs (AMD EPYC).", "r²SCAN optical spectrum in VASP, 4 runs (98 to 101 atoms): 817 to 1,579 s each on 16 vCPUs (AMD EPYC, Intel Xeon)."]}